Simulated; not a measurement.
{"formula": "FeScF6", "space_group": "R-3", "property": "orbital make-up of the electronic states", "method": {"name": "r²SCAN+U (U = 2.5 eV on Fe), with Löwdin's projections of the states", "program": "our DFT code", "known_error": "In our tests on eleven compounds of Cr to Ni, VASP's U, which acts on other orbitals than our DFT code's, gave the d states 1 to 9 points more of the valence edge, in one made the lowest empty state another band's, and moved the d states' centre up by up to 0.4 eV and the anion's p down by up to 0.6 in the five where those were compared, while another choice of orbitals often changes a share by 10 to 60% of itself."}, "notes": ["Our DFT code projects the states on free atoms' orbitals, made orthogonal by Löwdin's method, and our own script averages over energy, so counts and shares are approximate.", "A shell's centre is the mean energy of the middle 80% of its filled states, over all its element's atoms, and its marks are the means around their 10% and 90% points. Its count includes its share of the bonds, so a formally empty shell has one too.", "What a shell has below the lowest energy that is counted, as in the 2s bands of N, O and F, is left out, so its count can be short.", "Energies are from the valence-band top, and states are counted down to −12 eV. A shell may have gaps between its marks, so its centre is a mean and needn't be a level. Weight in a distant band can pull a mark far out, and the centre too.", "The U lowers the filled states of the shell that it acts on and raises the empty ones, so these figures depend on its size.", "The shares of the highest filled and the lowest empty state are means over any states that are degenerate with them. Those within 0.3 eV can differ, since a flatter band nearby can outweigh that state.", "The rest of the states lies in shells that aren't named, such as most elements' outer s, or in no orbital, as between the atoms. Most metals' empty p shells aren't projected on, so their neighbours' counts and shares take in part of that weight.", "The d shell of Sc is wide enough to take in part of the neighbours' states, so its weight in the filled states can be too high.", "The remaining notes are on the crystal's structure and ground state.", "In our tests on five chlorides and bromides, the gap in r²SCAN with a U was up to 1.5 eV too narrow. We have tested no fluoride, whose gap may be several eV too narrow.", "r²SCAN+U can choose the wrong magnetic order, or give one to a crystal that really has none."], "structure": {"cell": {"a": 5.321, "c": 13.725}, "sites": [["Fe", "3a", 0, 0, 0], ["Sc", "3b", 0, 0, 0.5], ["F", "18f", 0.0712, 0.3258, 0.0816]], "relaxed_in": "r²SCAN+U (U = 2.5 eV on Fe)", "starting_structure": "a calculated one from the Open Quantum Materials Database"}, "values": {"filled_shells": {"Fe 3d": {"electrons_per_atom": 5.5, "centre_eV": -4.73, "lower_mark_eV": -6.0, "upper_mark_eV": -0.8}, "Sc 3d": {"electrons_per_atom": 1.0, "centre_eV": -2.4, "lower_mark_eV": -4.0, "upper_mark_eV": -1.0}, "F 2p": {"electrons_per_atom": 5.6, "centre_eV": -1.75, "lower_mark_eV": -3.6, "upper_mark_eV": -0.6}}, "shares_within_0.3_eV_of_the_valence_band_top_percent": {"F 2p": 71, "Fe 3d": 24, "Sc 3d": 2, "the rest": 2}, "shares_within_0.3_eV_of_the_conduction_band_bottom_percent": {"Fe 3d": 92, "F 2p": 7, "Sc 3d": 1}, "shares_of_the_highest_filled_state_percent": {"F 2p": 73, "Fe 3d": 24, "the rest": 3}, "shares_of_the_lowest_empty_state_percent": {"Fe 3d": 92, "F 2p": 5, "Sc 3d": 2}}, "ground_state": {"method": "r²SCAN+U", "program": "our DFT code", "energy_above_hull_meV_per_atom": 8, "magnetic_order": "antiferromagnetic"}, "run_times": {"this_property": ["Our DFT code, r²SCAN+U single point with density of states (16 atoms, 6×6×6 k-mesh, 12×12×12 k-mesh for the density of states, spin-polarised): 25 s on 16 vCPUs (AMD EPYC)."]}}